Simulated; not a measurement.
{"formula": "SrCu3Hf4O12", "space_group": "Im-3", "property": "relaxed structure and formation energy", "method": {"name": "r²SCAN", "program": "dft", "known_error": "On oxides and halides in our tests, it missed measured formation enthalpies by 0.07 eV per atom and volumes by 1% on average. Its competing phases and elements may have used any of our builds. Put on one zero, their energies agreed within 0.13 meV per atom in nine of ten, but about one magnetic run in fifty ended in another state."}, "notes": ["A learned potential took the relaxation's first steps, and DFT finished it. No distortion of lower symmetry was looked for, except any that an order of spins or orbitals brings, so the crystal may be unstable against one.", "The values with spin–orbit coupling rest on a further run, with no atom moved and the spins started along c. All the others leave it out.", "The hull is built from a list of measured and predicted phases of these elements, in the same method. Most of those were relaxed by a learned potential and then loosely by DFT, which in a few left the potential's cell as it was.", "In our tests the cohesive energies of 22 transition metals missed by 0.4 eV per atom on average, and a compound carries its elements' errors in proportion.", "The formation energy is relative to fcc Sr (ferromagnetic in r²SCAN, unlike the real metal; the moments lower that metal by about 8 meV per Sr atom), fcc Cu, hcp Hf and O₂ molecules.", "Our list of phases has no other structure of this formula, so none was compared.", "Its gap is called direct or indirect in the zone of the magnetic cell, which is twice as large as the crystal's primitive cell and folds its bands.", "r²SCAN can choose the wrong magnetic order, or give one to a crystal that really has none."], "caution": "Some of these results are doubtful; see the notes after them.", "values": {"formation_energy_eV_per_atom": -2.803, "energy_above_hull_meV_per_atom": 52, "cohesive_energy_eV_per_atom": 6.45, "band_gap_eV": 1.61, "gap_is_direct": false, "least_direct_gap_eV": 1.67, "density_g_per_cm3": 8.42, "volume_Å3_per_atom": 11.68, "magnetic_order": "antiferromagnetic", "kind_of_order_is_decided_in_this_method": true, "net_moment_μB_per_formula_unit": 0.0, "formation_energy_with_spin_orbit_eV_per_atom": -2.801, "band_gap_with_spin_orbit_eV": 1.6, "dimensions_of_bonding": 3, "is_polar": false, "nearest_neighbours_Å": {"Cu–O": 1.99, "Hf–O": 2.09, "Sr–O": 2.74}, "neighbours": {"Sr": "12 O at 2.74 Å [SrO₁₂ icosahedron]", "Cu": "4 O at 1.99 Å [CuO₄ square, angles 83 to 97°]", "Hf": "6 O at 2.09 Å [HfO₆ octahedron]", "O": "1 Cu at 1.99 Å, 2 Hf at 2.09 Å and 1 Sr at 2.74 Å"}, "shortest_distances_of_other_pairs_Å": {"Sr–Hf": 3.36, "Cu–Hf": 3.36, "Sr–Cu": 3.88, "Cu–Cu": 3.88, "Hf–Hf": 3.88}, "lowest_mixture_of_other_formulas": [{"formula": "HfO2", "space_group": "P2_1/c", "share_of_atoms": 0.45, "formation_energy_eV_per_atom": -3.802, "structure_is_from": "the Materials Project"}, {"formula": "CuO", "space_group": "C2/c", "share_of_atoms": 0.3, "formation_energy_eV_per_atom": -0.771, "structure_is_from": "the Materials Project"}, {"formula": "SrHfO3", "space_group": "Pnma", "share_of_atoms": 0.25, "formation_energy_eV_per_atom": -3.652, "structure_is_from": "the Materials Project"}], "energy_above_that_mixture_meV_per_atom": 52}, "structure": {"cell": {"a": 7.759}, "sites": [["Sr", "2a", 0, 0, 0], ["Cu", "6b", 0, 0.5, 0.5], ["Hf", "8c", 0.25, 0.25, 0.25], ["O", "24g", 0, 0.1703, 0.309]], "relaxed_in": "r²SCAN", "before_relaxation": {"source": "a calculated one from the Alexandria database", "space_group": "Im-3", "cell": {"a": 7.808}, "sites": [["Sr", "2a", 0, 0, 0], ["Cu", "6b", 0, 0.5, 0.5], ["Hf", "8c", 0.25, 0.25, 0.25], ["O", "24g", 0, 0.1712, 0.3074]]}}, "notes_on_the_results": {"notes": ["Through its 12 O, Sr shares faces with 8 Hf, and edges with 6 Cu. Through its 4 O, Cu shares edges with 2 Sr, and corners with 8 Hf. Through its 6 O, Hf shares faces with 2 Sr, and corners with 6 Cu and 6 Hf (Hf–O–Hf 137°).", "Without a U, the gap in r²SCAN of a compound with moments on an open d shell can be several times too narrow."]}, "run_times": {"relaxation_and_ground_state": ["The learned potential PET-MAD, first guess at the structure, which DFT may not use (20 atoms): 11 s on 4 vCPUs (AMD EPYC).", "r²SCAN single point, 7 runs: from 8 s (20 atoms, 3×3×3 k-mesh, light settings) to 35 s (40 atoms, 16 k-points, spin-polarised, light settings) on 4 vCPUs (AMD EPYC), summing to 1.9 min.", "r²SCAN single point, 2 runs (spin-polarised): 8 s (20 atoms, 6×6×6 k-mesh) and 23 s (40 atoms, 108 k-points) on 16 vCPUs (AMD EPYC).", "r²SCAN relaxation (20 atoms, 4×4×4 k-mesh, spin-polarised, 5 steps): 11 s on 16 vCPUs (AMD EPYC).", "r²SCAN single point with band energies, 3 runs (40 atoms, spin-polarised): from 16 s (3×3×3 k-mesh, bands at 9 k-points) to 49 s (108 k-points, bands at 34 k-points) on 16 vCPUs (AMD EPYC), summing to 1.7 min.", "r²SCAN+SOC single point with band energies (40 atoms, 3×3×3 k-mesh, bands at 9 k-points): 76 s on 16 vCPUs (AMD EPYC).", "Together these used 67 vCPU-minutes."]}}